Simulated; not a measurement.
{"formula": "Ti6ZnBi2", "space_group": "P-62m", "property": "altermagnetism and spin splitting", "method": {"name": "r²SCAN", "program": "dft", "known_error": "Its classing of a given order agreed with a second analysis for all 137 antiferromagnets in our tests, so it is as sure as the calculated order and structure."}, "notes": ["The values leave out spin–orbit coupling."], "caution": "The crystal's structure or ground state is in some doubt; see the notes after the results.", "structure": {"cell": {"a": 7.249, "c": 3.726}, "sites": [["Ti", "3f", 0.3849, 0, 0], ["Ti", "3g", 0.7672, 0, 0.5], ["Zn", "1a", 0, 0, 0], ["Bi", "2d", "1/3", "2/3", 0.5]], "relaxed_in": "r²SCAN", "starting_structure": "a calculated one from the Open Quantum Materials Database"}, "values": {"is_altermagnet": false, "largest_spin_moment_within_a_sphere_μB": 0.29}, "ground_state": {"method": "r²SCAN", "program": "dft", "energy_above_hull_meV_per_atom": 36, "magnetic_order": "antiferromagnetic", "kind_of_order_is_decided_in_this_method": false}, "notes_on_the_results": {"notes": ["In the calculated order, spins are parallel out to 3.73 Å, and opposed in 2/3 of the Ti1–Ti1 pairs at 3.90 Å and in none at 4.83 Å. An element's sites are numbered as they come in the structure. The real crystal's pattern can be another.", "It isn't an altermagnet, since a translation takes one spin's atoms to the other's, which makes the two spins' bands the same at every k-point. None of the orders that were searched is one.", "The remaining notes are on the crystal's structure and ground state.", "The magnetic order is undecided, since the lowest states are too close to rank with confidence. DFT often gives a metal weak moments that the real one lacks, so this one's may not be real."]}}